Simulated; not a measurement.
{"formula": "SrAu3Al3", "space_group": "Pmmn", "property": "relaxed structure and formation energy", "method": {"name": "r²SCAN", "program": "our DFT code", "known_error": "On alloys and other crystals with few anions or none in our tests, it missed measured formation enthalpies by 0.05 eV per atom and volumes by 1.5% on average. Its competing phases and elements may have used any of our builds. Put on one zero, their energies agreed within 0.13 meV per atom in nine of ten, but about one magnetic run in fifty ended in another state."}, "notes": ["A learned potential took the relaxation's first steps, and DFT finished it. No distortion of lower symmetry was looked for, except any that an order of spins or orbitals brings, so the crystal may be unstable against one.", "The values with spin–orbit coupling rest on a further run, with no atom moved. All the others leave it out. In our tests on six compounds, our DFT code and VASP differed by 0.01 eV per atom on average in the coupling's effect on the formation energy.", "The hull is built from a list of measured and predicted phases of these elements, in the same method. Most of those were relaxed by a learned potential and then loosely by DFT, which in a few left the potential's cell as it was.", "In our tests the cohesive energies of 22 transition metals missed by 0.4 eV per atom on average, and a compound carries its elements' errors in proportion.", "The states at the Fermi level are averaged over about 0.1 eV.", "A label such as Au1 counts that element's sites, in the structure's order.", "The formation energy is relative to fcc Sr (ferromagnetic in r²SCAN, unlike the real metal; the moments lower that metal by about 8 meV per Sr atom), fcc Au and fcc Al.", "Our list of phases has no other structure of this formula, so none was compared."], "values": {"formation_energy_eV_per_atom": -0.638, "energy_above_hull_meV_per_atom": 15, "cohesive_energy_eV_per_atom": 3.9, "band_gap_eV": 0.0, "states_at_fermi_level_per_eV_per_atom": 0.28, "unenhanced_sommerfeld_coefficient_mJ_per_K2_per_mol_of_atoms": 0.67, "density_g_per_cm3": 9.15, "volume_Å3_per_atom": 19.7, "magnetic_order": "none", "formation_energy_with_spin_orbit_eV_per_atom": -0.666, "band_gap_with_spin_orbit_eV": 0.0, "states_at_fermi_level_with_spin_orbit_per_eV_per_atom": 0.3, "dimensions_of_bonding": 3, "is_polar": false, "nearest_neighbours_Å": {"Au–Al": 2.56, "Sr–Au": 3.24}, "neighbours": {"Sr": "8 Au (4 at 3.24, 2 at 3.31 and 2 at 3.43 Å) and 8 Al (4 at 3.43, 2 at 3.51 and 2 at 3.75 Å)", "Au1": "7 Al (2 at 2.62, 4 at 2.63 and 1 at 2.71 Å) and 2 Sr at 3.43 Å", "Au2": "4 Al (1 at 2.56, 2 at 2.70 and 1 at 2.99 Å), 3 Au (2 at 2.82 and 1 at 3.14 Å) and 3 Sr (2 at 3.24 and 1 at 3.31 Å)", "Al1": "7 Au (4 at 2.70, 1 at 2.71 and 2 at 2.99 Å), 4 Al at 3.36 Å and 2 Sr at 3.75 Å", "Al2": "4 Au (1 at 2.56, 1 at 2.62 and 2 at 2.63 Å), 3 Al (1 at 2.78 and 2 at 2.98 Å) and 3 Sr (2 at 3.43 and 1 at 3.51 Å) [2 more Al at 3.36 Å]"}, "lowest_mixture_of_other_formulas": [{"formula": "SrAu3Al4", "space_group": "P4/mmm", "share_of_atoms": 0.571, "formation_energy_eV_per_atom": -0.62, "structure_is_from": "Alexandria"}, {"formula": "SrAu3Al2", "space_group": "Pnma", "share_of_atoms": 0.429, "formation_energy_eV_per_atom": -0.698, "structure_is_from": "the Materials Project"}], "energy_above_that_mixture_meV_per_atom": 15}, "structure": {"origin_choice": 2, "cell": {"a": 4.328, "b": 7.332, "c": 8.689}, "sites": [["Sr", "2a", 0.25, 0.25, 0.2358], ["Au", "2b", 0.25, 0.75, 0.4575], ["Au", "4e", 0.25, 0.036, 0.9002], ["Al", "2b", 0.25, 0.75, 0.1453], ["Al", "4e", 0.25, 0.0607, 0.6062]], "relaxed_in": "r²SCAN", "before_relaxation": {"source": "a calculated one, made by putting other elements into a structure from the Materials Project or the Crystallography Open Database and relaxing it with the learned potential PET-OMat", "space_group": "Pmmn", "origin_choice": 2, "cell": {"a": 4.345, "b": 7.439, "c": 8.742}, "sites": [["Sr", "2a", 0.25, 0.25, 0.2361], ["Au", "2b", 0.25, 0.75, 0.4582], ["Au", "4e", 0.25, 0.0386, 0.8979], ["Al", "2b", 0.25, 0.75, 0.1427], ["Al", "4e", 0.25, 0.0599, 0.6051]]}}, "notes_on_the_results": {"notes": ["The relaxed crystal is itself among the listed phases, one built by analogy with a form of SrAu₃In₃.", "No lower state came from starting with parallel spins."]}, "run_times": {"relaxation_and_ground_state": ["The learned potential PET-MAD, first guess at the structure, which DFT may not use (14 atoms): 12 s on 4 vCPUs (AMD EPYC).", "Our DFT code, r²SCAN single point, 4 runs (14 atoms): from 12 s (108 k-points, light settings) to 24 s (32 k-points, spin-polarised) on 4 vCPUs (AMD EPYC), summing to 76 s.", "Our DFT code, r²SCAN single point (14 atoms, 320 k-points): 12 s on 16 vCPUs (AMD EPYC).", "Our DFT code, r²SCAN relaxation, 2 runs (14 atoms): 13 s (144 k-points, 6 steps) and 21 s (320 k-points, 5 steps) on 16 vCPUs (AMD EPYC).", "Our DFT code, r²SCAN single point with band energies (14 atoms, 168 k-points, bands at 170 k-points): 8 s on 16 vCPUs (AMD EPYC).", "Our DFT code, r²SCAN single point with density of states (14 atoms, 72 k-points, 576-point k-mesh for the density of states): 14 s on 16 vCPUs (AMD EPYC).", "Our DFT code, r²SCAN+SOC single point with density of states (14 atoms, 72 k-points, 576-point k-mesh for the density of states): 36 s on 16 vCPUs (AMD EPYC).", "Together these used 34 vCPU-minutes."]}}